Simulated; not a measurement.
{"step": "Al(N(CH3)2)(CH3)* → Al(N(CH3)2)* + CH3*", "face": "Al₃Ti(110)", "about": "Part of a network of reactions for the thermal atomic layer deposition of Al3Ti on itself. The slab was cut from the crystal at rev-vdW-DF2's lattice (a = 3.833, c = 8.610 Å), and is 8.1 Å thick, with its lowest 57% of atoms held and Al outermost. In rev-vdW-DF2 it had the lowest surface energy of 23 endings of 9 low-index faces that aren't polar, each in its smallest cell, at chemical potentials midway between those of the film's equilibria with its two neighbouring solids. In rev-vdW-DF2's tests of this slab with Cl, CO and an adatom, a finer k-mesh than the energies' moved an energy of adsorption by up to 0.03 eV (1.9%), a wider cell (where the site was the same) by 0.007 eV (0.5%), and more held layers by 0.07 eV (4.5%), where the percentages are of those energies' mean size.", "method": "Plane-wave PAW DFT in our DFT code. rev-vdW-DF2 made the structures and vibrations, from starts that learned potentials proposed, and r²SCAN+rVV10, optB88-vdW and RPBE are single points on those structures. optB88-vdW is close kin to rev-vdW-DF2, so their agreement shows little, and RPBE has no dispersion, so it binds large fragments too weakly. A star marks what is adsorbed. Each fragment is alone in its cell on a clean face, where a film that grows is crowded and rough. Energies are electronic, with no zero-point energy unless they say so. The slab is Al66Ti18, with its lowest 48 atoms held, in a cell of 1.40 nm² by 25 Å, with a dipole correction. Its k-mesh is 2×2 shifted for structures and 3×3 shifted for energies, which are extrapolated from a Gaussian smearing of 0.2 eV. Each energy had a search for lower electronic states. rev-vdW-DF2's also tested for a magnet, and the other methods have spin only where it found one. Wavenumbers are with the slab held still, so by the reduced mass the stretch of a bond to one of its atoms is too low, by up to about half where that atom is much the lighter. Reactants and products are each at their lowest found, and apart, from runs that aren't among those timed here. Atoms count as bonded within 1.22 times the sum of their covalent radii plus 0.1 Å, and hollows of different stacking aren't told apart.", "search": "The learned potential PET-MAD began 18 scans and 40 guesses with the bonds half made, and refined the lowest, which it also tried at 24 other places. Another learned potential climbed from 32 copies of the lowest tops. DFT tried 3 of the lowest paths, and a lower one may exist. Moves between sites and conformers are taken to be faster than the step. One calculator jumped between all these structures, which is the likely cause of any warning on its trajectory's energy.", "known_errors": ["Against 15 barriers of small molecules on Ru, Rh, Ir and NiAl, derived from measurements (three are those of functionals that match molecular beams, one of them RPBE), the mean absolute error was 0.41 eV (46% of the mean size) in rev-vdW-DF2, 0.50 (55%) in r²SCAN+rVV10, 0.35 (39%) in optB88-vdW and 0.16 (18%) in RPBE. On average rev-vdW-DF2 put the 7 from the gas 0.56 eV (77%) too low, the 5 splittings on the surface 0.29 eV (31%) too low and the 3 recombinations 0.28 eV (22%) too high. In rev-vdW-DF2, 29 differences between them of over 0.2 eV (0.87 on average) were 58% off, and 86% had the right sign. So rev-vdW-DF2 missed our pass mark (0.2 eV and 25%, with differences under 50% off and 85% right in sign). RPBE met it. Trends between faces are barely tested. No measured case had a halogen, a precursor or a large ligand, or was on Mo or a silicide.", "In all 26 whole reactions that were checked against tabulated enthalpies (of metal halides, carbonyls and RuO₄), all four methods put the way from the gaseous precursor to the film too far uphill, by a mean 1.6 to 1.9 eV a molecule (47% to 57% of the mean size). Their spread doesn't show this error, and how it's shared among the steps is unknown.", "A random 162 steps were searched again on PET-MAD alone, about three times as hard and from another seed. In rev-vdW-DF2 its top was over 0.1 eV lower (about 14% of a typical barrier) in 24, and that much higher in 11. Only 10 of the lower ones were converged saddles that lead to the products, and those were at most 0.5 eV lower.", "As a test of the program alone, VASP made r²SCAN+rVV10 single points on the same structures for 1099 steps of smaller fragments without spin. Its barriers differed from our DFT code's by a mean 0.004 eV (0.6% of their mean size), and by at most 0.03."], "outcome": "The top is a saddle that was converged on DFT's forces, with a negative curvature along its mode. DFT relaxations from its two sides gave the structures before and after it. Those could stop at 0.05 eV/Å, so either may be a shelf and no true minimum.", "top_above_the_reactants_eV": {"r²SCAN+rVV10": 1.23, "optB88-vdW": 1.23, "RPBE": 1.22}, "reaction_energy_eV": {"rev-vdW-DF2": 0.95, "r²SCAN+rVV10": 1.08, "optB88-vdW": 0.97, "RPBE": 0.91, "range": "0.17 eV, 17% of their mean size (0.13 eV without RPBE)", "signs": "agree"}, "rates": {"about": "By transition-state theory, at kT/h over the highest in free energy of the top and the two sides, with no tunnelling, diffusion or count of equivalent paths. Where two fragments meet, a constant is per site, and is to be multiplied by both coverages. The adsorbate's atoms vibrate harmonically on a rigid slab, with imaginary modes and those under 50 cm⁻¹ raised to that, which understates the entropy of what is loosely bound.", "°C": [200, 300, 400], "forward": {"rev-vdW-DF2_zero_point_change_to_the_top_eV": -0.05, "rev-vdW-DF2_prefactor_over_the_top_at_300_°C_per_s": "3.5e+12", "log10_rate_constant_per_s": {"rev-vdW-DF2": [0.5, 2.7, 4.2], "r²SCAN+rVV10": [0.0, 2.2, 3.8], "optB88-vdW": [-0.1, 2.2, 3.7], "RPBE": [0.0, 2.2, 3.8], "range": [0.6, 0.5, 0.5], "range_without_RPBE": [0.6, 0.5, 0.5]}}, "backward": {"rev-vdW-DF2_zero_point_change_to_the_top_eV": -0.03, "rev-vdW-DF2_prefactor_over_the_top_at_300_°C_per_s": "1.2e+12", "log10_rate_constant_per_s": {"rev-vdW-DF2": [10.1, 10.5, 10.7], "r²SCAN+rVV10": [10.9, 11.1, 11.3], "optB88-vdW": [9.6, 10.1, 10.4], "RPBE": [9.1, 9.7, 10.0], "range": [1.8, 1.4, 1.3], "range_without_RPBE": [1.3, 1.0, 0.9]}}}, "in_rev-vdW-DF2": {"apart": {"Al(N(CH3)2)(CH3)*": "Al to 4 Al and 1 Ti; N to 1 Al", "Al(N(CH3)2)*": "Al to 4 Al and 1 Ti; N to 1 Al", "CH3*": "C to 1 Al"}, "along_the_path": {"before": {"eV_against_the_top_on_the_structures_mesh": -1.14, "parting_Al1–C2_Å": 1.99, "bonded": "Al to 4 Al and 1 Ti; N to 1 Al"}, "top": {"eV_against_the_top_on_the_structures_mesh": 0.0, "parting_Al1–C2_Å": 3.97, "bonded": "Al to 5 Al and 1 Ti; C to 2 Al; N to 1 Al"}, "after": {"eV_against_the_top_on_the_structures_mesh": -0.27, "parting_Al1–C2_Å": 5.08, "bonded": "Al to 4 Al and 1 Ti; C to 1 Al; N to 1 Al"}}, "at_the_top": {"bonds_to_the_slab_Å": {"Al1–Ti(s)": [2.56], "Al1–Al(s)": [2.65, 2.66, 3.09, 3.12, 3.14], "C2–Al(s)": [2.21, 2.24], "N10–Al(s)": [2.1]}, "own_bonds_Å": {"Al1–N10": 1.95, "C6–N10": 1.48, "N10–C11": 1.48}, "bader_charge_e": -1.44, "bader_charges_e": {"Al1": 0.3, "C2": -0.89, "C6": 0.3, "N10": -1.51, "C11": 0.28}, "work_function_eV": {"clean": 4.3, "with_it": 3.61}, "d_band_centre_of_the_bonded_atoms_when_clean_eV": 1.23, "largest_move_of_a_slab_atom_Å": 0.23, "wavenumbers_cm-1": "172i 81 86 93 101 120 170 187 226 238 245 265 327 331 389 392 516 607 889 1021 1072 1098 1131 1153 1206 1355 1376 1383 1409 1416 1433 1437 1453 2854 2893 2895 2901 2948 2955 2964 2983 3013", "structure_Å": "Al1 0.00 0.00 1.16; C2 -3.23 2.22 1.78; H3 -2.36 1.70 2.24; H4 -3.26 3.25 2.18; H5 -4.08 1.65 2.20; C6 -0.06 -2.33 2.99; H7 0.43 -3.29 3.21; H8 -0.26 -1.81 3.95; H9 -1.02 -2.54 2.50; N10 0.79 -1.50 2.11; C11 2.08 -1.24 2.79; H12 2.63 -2.18 2.98; H13 1.90 -0.74 3.76; H14 2.71 -0.58 2.18; Ti(s) -0.58 -0.01 -1.33; Al(s) 2.16 -0.02 -1.12; Al(s) -1.90 -2.10 -0.07; Al(s) 0.86 2.29 0.12; Al(s) 0.92 -2.27 0.16; Al(s) -1.93 2.16 -0.01; Al(s) -4.59 2.14 0.01"}}, "run_times": ["a search for a fragment's poses with the learned potential PET-MAD (98 atoms): 1,024 s on 16 vCPUs (Intel Xeon).", "a search for a step's saddles with the learned potential PET-MAD (98 atoms): 1,704 s on 16 vCPUs (Intel Xeon).", "rev-vdW-DF2 search for a saddle and its ends in our DFT code, with the learned potential PET-MAD choosing the steps, 2 runs (98 atoms): 120 to 2,251 s each on 16 vCPUs (AMD EPYC, Intel Xeon).", "rev-vdW-DF2 relaxation of a slab in our DFT code (84 atoms): 22 s on 16 vCPUs (AMD EPYC).", "rev-vdW-DF2 single point on a slab in our DFT code, with a search for lower electronic states, 3 runs (84 to 98 atoms): 16 to 228 s each on 16 vCPUs (AMD EPYC).", "r²SCAN+rVV10 single point on a slab in our DFT code, with a search for lower electronic states, 2 runs (84 to 98 atoms): 87 to 111 s each on 16 vCPUs (AMD EPYC).", "optB88-vdW single point on a slab in our DFT code, with a search for lower electronic states, 2 runs (84 to 98 atoms): 23 to 71 s each on 16 vCPUs (AMD EPYC, Intel Xeon).", "RPBE single point on a slab in our DFT code, with a search for lower electronic states, 2 runs (84 to 98 atoms): 21 to 30 s each on 16 vCPUs (AMD EPYC).", "searches for saddles and their ends with a learned potential, and not DFT (98 atoms): 15 s on one shared H100.", "rev-vdW-DF2 force constants of an adsorbate by finite differences in our DFT code, 3 runs (98 atoms): 717 to 1,252 s each on 16 vCPUs (Intel Xeon)."]}